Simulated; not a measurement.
{"formula": "Mg3MoN4", "space_group": "Pmn2_1", "property": "point defect", "of": {"defect": "Mo on N's site", "site": ["N", "2a", 0, 0.8266, 0.1381]}, "method": {"name": "r²SCAN supercell at one k-point, searched from several starting structures in PBEsol, corrected for its size, and set against HSE06's band edges", "program": "VASP 6.6.1, with our DFT code for the band edges and the permittivity, and pydefect 0.10.1 for the correction", "known_error": "This sort of defect wasn't checked systematically, but donors' levels deeper than 0.1 eV were 0.4 eV from measured ones on average, and anion vacancies' 0.6 eV; formation energies were 0.5 eV off for Schottky and Frenkel pairs, nearly all in halides, and a like calculation of neutral oxygen vacancies was 0.8 eV off."}, "notes": ["The remaining notes are on the crystal's structure and ground state.", "The gap in r²SCAN is typically 20 to 30% too narrow, by our tests."], "caution": "Some of these results are doubtful; see the notes after them.", "values": {"host_band_gap_eV": 4.25, "stable_charges": [2, 1, 0, -1, -2], "further_charges_may_be_stable": true, "transition_levels": [{"charges": "+2/+1", "above_valence_band_eV": 2.57, "below_conduction_band_eV": 1.69}, {"charges": "+1/0", "above_valence_band_eV": 2.92, "below_conduction_band_eV": 1.33}, {"charges": "0/-1", "above_valence_band_eV": 3.53, "below_conduction_band_eV": 0.72}, {"charges": "-1/-2", "above_valence_band_eV": 4.0, "below_conduction_band_eV": 0.25}], "formation_energy_with_fermi_level_at_valence_band_top_eV": {"+2": 2.98, "+1": 5.54, "0": 8.47, "-1": 12.0, "-2": 16.0, "-3": 20.34}, "formation_energy_with_fermi_level_in_mid_gap_eV": 7.23, "growth_for_these_energies": {"chemical_potentials_from_elements_at_0_K_eV": {"Mo": -1.4, "N": -1.0}, "in_equilibrium_with": ["solid Mg₃N₂ from the Materials Project", "solid MgMoN₂ from the Materials Project"]}, "unpaired_electrons": {"+2": null, "+1": 2, "0": 1, "-1": 0, "-2": 1}, "capture_of_a_carrier": {"charge_before": 1, "captures": "hole", "zero_phonon_line_eV": 2.57, "relaxation_energy_eV": 0.62, "mean_phonon_energy_meV": null, "huang_rhys_factor": null, "classical_barrier_to_nonradiative_capture_eV": null, "emission_peak_if_radiative_eV": 1.95, "emission_width_at_300_K_eV": 0.47}}, "structure": {"cell": {"a": 6.726, "b": 5.816, "c": 5.229}, "sites": [["Mg", "2a", 0, 0.1612, 0], ["Mg", "4b", 0.2476, 0.3309, 0.4993], ["Mo", "2a", 0, 0.8293, 0.4906], ["N", "2a", 0, 0.1351, 0.5969], ["N", "2a", 0, 0.8266, 0.1381], ["N", "4b", 0.2305, 0.6774, 0.5976]], "relaxed_in": "r²SCAN", "starting_structure": "a calculated one from the Materials Project"}, "ground_state": {"method": "r²SCAN", "program": "our DFT code", "energy_above_hull_meV_per_atom": 0, "magnetic_order": "none"}, "notes_on_the_results": {"notes": ["Charges from +2 to −3 were calculated, in a supercell of 64 atoms whose images lie 10.3 Å apart. There, at one mean-value k-point, away from Γ, VASP relaxed 30 defect structures with PBEsol, and then, with r²SCAN, the best at each charge that the defect held. A relaxation stops, often at its first step in the second functional, once it is predicted to gain under 4 meV more in the first or 8 meV in the second, and that gain is counted. One that runs out of steps may have up to 50 meV left. The size correction (after Kumagai and Oba) uses a static permittivity of 8.6 to 10.8 by axis. Of two sites it is on the one that is lowest at a charge of +1, by 2.32 eV in PBEsol. Its other charges were started only there, and on another site its levels may differ.", "Aligned by the mean electrostatic potential, HSE06's valence-band top lies 0.54 eV below r²SCAN's, and its conduction-band bottom 0.25 eV above r²SCAN's, whose gap is 3.46 eV with the supercell's settings. Unless it is said below, a deep level stays put while those edges move, so its depth changes by that edge's shift.", "At a charge of +1, with two unpaired electrons and 72% of the atoms' spin on one Mo, it has 4 N at 2.23 to 2.69 Å, 1 Mo at 2.45 Å and 1 Mg at 2.69 Å, where N had 1 Mo at 1.84 Å and 3 Mg at 2.07 Å (of which 2 Mg are now 2.96 to 3.01 Å away), and lies 1.5 Å off the site, and one Mg atom has moved 1.9 Å away from the defect's site. At a charge of 0, with one unpaired electron and 77% of the atoms' spin on one Mo, it has 3 N at 2.16 to 2.28 Å, 1 Mo at 2.37 Å and 2 Mg at 2.50 to 2.62 Å, where N had 1 Mo at 1.84 Å and 3 Mg at 2.07 Å (of which 1 Mg is now 3.26 Å away), and lies 1.5 Å off the site. At a charge of +2, with three unpaired electrons and 59% of the atoms' spin on one Mo, it has 5 N at 2.19 to 2.67 Å, 1 Mo at 2.58 Å and 2 Mg at 2.60 Å, where N had 1 Mo at 1.84 Å and 3 Mg at 2.07 Å (of which 3 Mg are now 2.72 to 3.88 Å away), and lies 1.9 Å off the site, and one Mo atom has moved 1.0 Å away from the defect's site. At a charge of −1, it has 3 N at 2.15 to 2.38 Å, 1 Mo at 2.35 Å and 2 Mg at 2.47 to 2.59 Å, where N had 1 Mo at 1.84 Å and 3 Mg at 2.07 Å (of which 1 Mg is now 3.16 Å away), and lies 1.5 Å off the site. At a charge of −2, with one unpaired electron and 70% of the atoms' spin on one Mo, it has 2 N at 2.11 Å, 1 Mo at 2.34 Å and 2 Mg at 2.49 to 2.52 Å, where N had 1 Mo at 1.84 Å and 3 Mg at 2.07 Å (of which 1 Mg is now 3.08 Å away), and lies 1.4 Å off the site.", "By these energies the crystal can't form from N₂ at 1000 K and 1 bar (−1.03 eV for N), so the growth that needs the least of that gas is taken, whether or not it is the best.", "At a charge of +1 the defect can capture a hole from the valence-band top, which frees 2.57 eV. The atoms then rearrange, by 34.7 amu^½ Å in mass-weighted distance, and give 0.62 eV to phonons, so the emission peaks at 1.95 eV. Of that relaxation, 0.05 eV is the correction for the cell's size, mostly for the ions' polarisation beyond it. The motion and its forces are only those within the cell. An atom moves by 1.5 Å or more, so that distance is too long if a like site lies nearer. By the forces that set off that motion, the phonons' mean energy is 47 meV, and so the Huang–Rhys factor is 13. That makes the band 0.40 eV wide at half its height in the cold, and 0.47 eV at 300 K. The two states' parabolas cross 1.5 eV up, which is the classical barrier to capture without light. Any error in HSE06's gap passes into these energies. One pair of parabolas doesn't describe so long a move, so the phonons' energy, the Huang–Rhys factor and the barrier can't be trusted. In our tests in GaN, this method's emission peaks were 0.15 to 0.9 eV too low.", "It didn't settle on every site, so a lower one may have been missed. Where Mo has a partly filled d or f shell, its levels are less sure, since r²SCAN misplaces such a shell. The spin isn't settled, since with one unpaired electron the charge of +2 lies only about 0.02 eV higher than with three. That near the conduction-band bottom, and at so high a charge, (−1/−2) may not lie in the gap at all, given the error of the correction for the cell's size.", "A separate search, for the crystal's doping limits, found this defect lower, with a formation energy at the valence-band top of −0.22 eV at a charge of +7, −0.57 eV at +6, −0.32 eV at +5, 0.42 eV at +4 and 1.65 eV at +3, though perhaps on another site. So a stable charge or a level may be missing or wrong here.", "By this method, the last electron at a charge of −2 is bound hardly more deeply, if at all, than one that traps itself in the perfect crystal, which gains 0.30 eV with its self-interaction avoided. So it may belong or pass to the host, and that charge may not be stable. Each charge's spin was chosen at a k-point that splits degenerate levels, and in PBEsol unless another came close there, so a higher one may be the true one. Only the nearest neighbours are listed, so longer bonds may be left out. HSE06 often makes so wide a gap too narrow, by a few tenths of an eV or, in the widest, by over 2 eV, so levels may lie further from one edge or both than is given, and one just inside the true gap may be missed. The edges' error also passes into the formation energies of charged states, and of those with a shallow or localised carrier.", "The remaining notes are on the crystal's structure and ground state.", "Learned potentials relaxed some other structures of this formula and put them higher, and DFT didn't calculate them, so one may still be lower."]}, "run_times": {"this_property": ["Our DFT code, r²SCAN single point (16 atoms, 48 k-points): 7 s on 4 vCPUs (AMD EPYC 9R45).", "Our DFT code, HSE06 single point with band energies (16 atoms, 36 k-points, bands at 6 k-points): 66 s on 16 vCPUs (AMD EPYC).", "Our DFT code, r²SCAN single point with band energies (16 atoms, 108 k-points, bands at 4 k-points): 15 s on 4 vCPUs (AMD EPYC).", "Our DFT code, r²SCAN DFPT Γ-point phonons, permittivity and Born charges with their ground state (16 atoms, 48 k-points, further k-points of its own for the field's response): 91 s on 4 vCPUs (Intel Xeon 6975P-C).", "pydefect, finite-size charge corrections, 34 runs: 2 to 3 s each on 4 vCPUs (AMD EPYC), summing to 70 s.", "Its runs, timed or not, include those on the perfect crystal, and any on an element, but not those behind its hull of competing phases."]}}